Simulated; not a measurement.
{"reaction": "SiF3(OiPr) → SiF3 + OiPr", "what": "Loss of OiPr from trifluoro(isopropoxy)silane as a radical, in the gas", "ligands": {"OiPr": "isopropoxo"}, "about": "Each species is calculated as one uncharged molecule in vacuum, in its lowest form found, whatever its form in a real solid, liquid or vapour. Molecules are chosen to fill series, and some have never been made.", "series": ["Loss of X from SiF3X as a radical, in the gas", "Loss of OiPr from Si(OiPr)Z3 as a radical, in the gas"], "method": {"program": "The DFT code, in Gaussian basis sets, with all electrons and scalar relativity (X2C).", "structures": "Shapes, conformers and spins were searched with the learned potential OrbMol-v2. The lowest few of each spin were then relaxed in PBE0-D3(BJ), which also gave the harmonic vibrations. That used x2c-TZVPPall on C and H, and the energies' basis on other atoms.", "energies": "Single points on those structures, each with a search for lower electronic states, in x2c-TZVPPall (quadruple zeta from K on) with added diffuse functions, and with no counterpoise correction. Open shells are unrestricted, and so is a singlet where that lowers it. Each species has the spin that is lowest in ωB97M-V, which is the main method. ωB97M(2) is a double hybrid.", "CCSD(T)": "On restricted Hartree–Fock orbitals, in x2c-TZVPPall, plus MP2's change on going to x2c-QZVPPall with added diffuse functions. Hf to Hg instead have cc-pwCVTZ-PP and cc-pwCVQZ-PP, with core potentials. The valence is correlated, with any shells just under it, and the rest is frozen. It isn't extrapolated to a complete basis.", "thermal_terms": "An ideal gas at 1 bar, of rigid rotors with PBE0-D3(BJ)'s unscaled harmonic vibrations. The entropy of modes under about 100 cm⁻¹ is damped by Grimme's formula. Only one conformer counts, so entropies and free energies of floppy molecules are rough. All the methods share these terms, and the spin–orbit shift.", "charges_and_bond_orders": "Intrinsic charges and spin populations come from the DFT code's own form of intrinsic atomic orbitals, and bond orders are Wiberg–Mayer indices in similar orbitals.", "spin_orbit_coupling": "Only degenerate radicals' first-order lowering is counted, from their PBE0 orbitals, or for a free atom from the DFT code's built-in PBE atom."}, "check_against_measurements": "This reaction counts as unchecked, as the check had too few cases like it. On 36 measured main-group bond enthalpies (nearly all to H, halogens or alkyls, and none of them to Ga or In), ωB97M-V is off by a mean of 10 kJ/mol (3.1%), and passes the marks that were set beforehand.", "check_of_the_search": "Of 139 random reactions that were searched again, with 2.5 times the effort and other random starts, 0 of 263 species and 2 of 32 saddles came out over 4 kJ/mol lower. The largest fall in a barrier was 41 kJ/mol (13%). The reaction enthalpies moved by a mean of 0.1 kJ/mol (0.04%). That leaves out 1 whose repeat hadn't ended.", "products_less_reactants": {"enthalpy_at_298_K_kJ_per_mol": {"ωB97M-V": 533.9, "PBE0-D3(BJ)": 504.1, "r²SCAN-D4": 499.6, "ωB97M(2)": 532.8, "CCSD(T)": 540.8}, "agreement": "The 5 values agree on its sign. They span 41 kJ/mol, or 8% of ωB97M-V's.", "its_parts_kJ_per_mol": {"ωB97M-V electronic energy": 547.8, "spin–orbit shift": 0.0, "PBE0-D3(BJ) zero-point energy": -15.5, "heating to 298 K": 1.6}, "PBE0-D3(BJ)_entropy_at_298_K_J_per_mol_K": 176, "ωB97M-V_Gibbs_energy_at_1_bar_kJ_per_mol": {"298 K": 481, "500 K": 444, "700 K": 406}, "D3(BJ)_dispersion's_part_of_PBE0's_value_kJ_per_mol": 8.9}, "the_broken_bond_in_PBE0-D3(BJ)": {"ligand": "OiPr", "distances_Å": {"Si–O": 1.593}, "bond_order": 0.85, "relaxed_force_constant_N_per_m": 575, "ligand's_intrinsic_charge_e": -0.41, "ligand's_Bader_charge_e": -0.79, "electronic_energy_to_part_the_unrelaxed_fragments_kJ_per_mol": 526, "their_relaxation_afterwards_kJ_per_mol": {"the rest": -1, "the ligand": -8}}, "ceilings_on_the_rate": {"method": "A rough ceiling, as no path was searched: the equilibrium constant, times the rate at which the two products would rejoin if every collision of hard spheres 5 Å across did so, and at most kT/h. A barrier to rejoining, a change of spin or the need to line up makes the real rate lower, perhaps by powers of ten. It's the forward rate alone, in the high-pressure limit, so a small molecule at a reactor's pressure can be far slower, and a surface far faster. The rates aren't checked against measurements, and an error of 10 kJ/mol changes one 8-fold at 300 °C. The methods share their entropies, whose error can be tenfold too, and isn't in the spread.", "200 °C": {"log10_of_the_rate_per_s": {"ωB97M-V": -39.7, "PBE0-D3(BJ)": -36.4, "r²SCAN-D4": -35.9, "ωB97M(2)": -39.6, "CCSD(T)": -40.5}, "spread_across_methods_in_powers_of_ten": 4.6, "in_ωB97M-V": {"set_by": "the products' parting", "ΔH_kJ_per_mol": 533, "log10_of_the_prefactor_of_exp(−ΔH/RT)_per_s": 19.1}}, "300 °C": {"log10_of_the_rate_per_s": {"ωB97M-V": -29.4, "PBE0-D3(BJ)": -26.7, "r²SCAN-D4": -26.3, "ωB97M(2)": -29.3, "CCSD(T)": -30.0}, "spread_across_methods_in_powers_of_ten": 3.8, "in_ωB97M-V": {"set_by": "the products' parting", "ΔH_kJ_per_mol": 532, "log10_of_the_prefactor_of_exp(−ΔH/RT)_per_s": 19.1}}, "400 °C": {"log10_of_the_rate_per_s": {"ωB97M-V": -22.2, "PBE0-D3(BJ)": -19.9, "r²SCAN-D4": -19.5, "ωB97M(2)": -22.1, "CCSD(T)": -22.7}, "spread_across_methods_in_powers_of_ten": 3.2, "in_ωB97M-V": {"set_by": "the products' parting", "ΔH_kJ_per_mol": 531, "log10_of_the_prefactor_of_exp(−ΔH/RT)_per_s": 19.0}}}, "species": [{"species": "SiF3(OiPr)", "name": "trifluoro(isopropoxy)silane", "formula": "C3H7F3OSi", "spin": "singlet", "starts_relaxed": {"by the learned potential": 24, "by DFT, until clearly higher": 2}, "in_PBE0-D3(BJ)": {"bonds_to_the_centre": [{"ligand": "F", "count": 3, "distances_Å": {"Si–F": 1.567}, "bond_order": 0.69, "relaxed_force_constant_N_per_m": 609, "ligand's_intrinsic_charge_e": -0.55}, {"ligand": "OiPr", "count": 1, "distances_Å": {"Si–O": 1.593}, "bond_order": 0.85, "relaxed_force_constant_N_per_m": 575, "ligand's_intrinsic_charge_e": -0.41}], "angles_degrees": {"F–Si–F": [106, 108, 109], "F–Si–O": [109, 112, 113]}, "centre's_charge_e": {"intrinsic": 2.07, "Bader": 3.33}, "dipole_moment_D": 2.83, "highest_filled_level_eV": -9.16, "orbital_gap_eV": 8.82, "zero_point_energy_kJ_per_mol": 285.6, "entropy_at_298_K_J_per_mol_K": 407, "strongest_harmonic_infrared_bands_[cm⁻¹,km/mol]": [[974, 192], [1002, 190], [1120, 167], [1158, 327], [3141, 65]], "atoms_Å": "Si 0.000 0.000 0.000; F -0.239 -0.884 -1.272; F -0.168 -0.919 1.268; F 1.497 0.489 0.003; C -1.894 2.044 2.061; C -1.051 2.360 0.846; C -1.584 3.525 0.047; O -1.025 1.219 -0.028; H -1.493 1.193 2.612; H -2.916 1.810 1.758; H -1.921 2.904 2.733; H -0.024 2.579 1.159; H -2.599 3.313 -0.294; H -1.606 4.426 0.662; H -0.958 3.715 -0.825"}}, {"species": "SiF3", "name": "silicon trifluoride", "formula": "F3Si", "spin": "doublet", "⟨S²⟩_in_ωB97M-V": 0.751, "starts_relaxed": {"by the learned potential": 16, "by DFT, until clearly higher": 3}, "in_PBE0-D3(BJ)": {"bonds_to_the_centre": [{"ligand": "F", "count": 3, "distances_Å": {"Si–F": 1.581}, "bond_order": 0.73, "relaxed_force_constant_N_per_m": 555, "ligand's_intrinsic_charge_e": -0.54}], "angles_degrees": {"F–Si–F": [108]}, "centre's_charge_e": {"intrinsic": 1.63, "Bader": 2.55}, "centre's_intrinsic_spin_population": 0.83, "dipole_moment_D": 1.11, "highest_filled_level_eV": -7.92, "orbital_gap_eV": 4.48, "zero_point_energy_kJ_per_mol": 22.1, "entropy_at_298_K_J_per_mol_K": 283, "strongest_harmonic_infrared_bands_[cm⁻¹,km/mol]": [[282, 20], [399, 58], [826, 75], [954, 371]], "atoms_Å": "Si 0.000 0.000 0.000; F -1.015 0.765 0.940; F -0.079 0.652 -1.438; F 1.459 0.234 0.562"}}, {"species": "OiPr", "name": "isopropoxyl radical", "formula": "C3H7O", "smiles": "CC(C)[O]", "spin": "doublet", "⟨S²⟩_in_ωB97M-V": 0.754}], "run_times": ["search over shapes, conformers and spins, with the learned potential OrbMol-v2, 3 runs (4 to 15 atoms): 14 to 51 s each on 4 vCPUs (AMD EPYC).", "PBE0-D3(BJ) relaxations and vibrations, in the DFT code (15 atoms): 103 s on 8 vCPUs (AMD EPYC).", "single points in four functionals, with PBE0's charges and bond orders, in the DFT code (15 atoms): 76 s on 8 vCPUs (AMD EPYC).", "PBE0-D3(BJ) relaxations and vibrations, in the DFT code, 2 runs (4 to 11 atoms): 34 to 35 s each on 4 vCPUs (AMD EPYC).", "single points in four functionals, with PBE0's charges and bond orders, in the DFT code, 2 runs (4 to 11 atoms): 13 to 49 s each on 4 vCPUs (AMD EPYC).", "CCSD(T) in a triple-zeta basis, and MP2 in a quadruple-zeta one, in the DFT code (15 atoms): 211 s on 16 vCPUs (AMD EPYC).", "CCSD(T) in a triple-zeta basis, and MP2 in a quadruple-zeta one, in the DFT code (4 atoms): 16 s on 4 vCPUs (AMD EPYC).", "CCSD(T) in a triple-zeta basis, and MP2 in a quadruple-zeta one, in the DFT code (11 atoms): 95 s on 8 vCPUs (AMD EPYC).", "PBE0-D3(BJ) single points of the two unrelaxed fragments, in the DFT code (11 atoms): 15 s on 4 vCPUs (AMD EPYC)."]}